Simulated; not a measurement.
{"formula": "C28H28N2NiO2S4", "space_group": "P-1", "property": "electric field gradients and quadrupole couplings", "method": {"name": "r²SCAN+rVV10", "program": "our DFT code", "known_error": "In our tests on 74 crystals, none a known magnet or with a U, 83 quadrupole couplings lay typically 10% from the measured ones, but small ones can be far off, and in four salts with nearly degenerate d orbitals Fe's Mössbauer splittings were mostly 1.6 to 3 times too large."}, "notes": ["The gradients are for atoms at rest. Vzz is the tensor's principal value of largest size. A coupling is the size of eQVzz/h, for the isotope's tabulated quadrupole moment Q (Stone, IAEA, INDC(NDS)-0833, 2021). A site's number counts its element's sites in the structure's order.", "The gradient at Ni is less sure than the known error says. In our repeats of gradients over 0.3 × 10²¹ V/m² that passed our other checks, our DFT code's and VASP's sizes differed by over a quarter at 17 of 48 sites of Ni and 12 of 44 of Ir, against 4% of all others.", "The gradients are those of the magnetic state, whose order, uneven filling of the orbitals or slight distortion can give a site a gradient or an asymmetry that the structure's symmetry forbids. Where it makes a site's atoms differ, the largest is given. An NQR line leaves out the hyperfine field of that order, which would split it.", "Our tests had no ²H, and no ¹⁴N in a molecule. Where water or a CH₃, NH₃ or NH₄ group turns, a measured coupling is an average, and can be far smaller.", "The remaining notes are on the crystal's structure and ground state.", "Without a U, the gap in r²SCAN+rVV10 of a compound with moments on an open d shell can be several times too narrow.", "r²SCAN+rVV10 can choose the wrong magnetic order, or give one to a crystal that really has none."], "caution": "Some of these results are doubtful; see the notes after them.", "values": {"sites": {"N": {"Vzz_1e21_V_per_m2": -6.79, "asymmetry": 0.26, "Vzz_axis": "at 59° to its shortest bond (to C)", "isotope": "14N", "quadrupole_coupling_size_MHz": 3.35, "highest_NQR_line_MHz": 2.74}, "H1": {"Vzz_1e21_V_per_m2": 2.8, "asymmetry": 0.05, "isotope": "2H", "quadrupole_coupling_size_MHz": 0.194, "highest_NQR_line_MHz": 0.148}, "H2": {"Vzz_1e21_V_per_m2": 2.86, "asymmetry": 0.06, "isotope": "2H", "quadrupole_coupling_size_MHz": 0.198, "highest_NQR_line_MHz": 0.151}, "H3": {"Vzz_1e21_V_per_m2": 2.8, "asymmetry": 0.07, "isotope": "2H", "quadrupole_coupling_size_MHz": 0.194, "highest_NQR_line_MHz": 0.149}, "H4": {"Vzz_1e21_V_per_m2": 2.76, "asymmetry": 0.03, "isotope": "2H", "quadrupole_coupling_size_MHz": 0.191, "highest_NQR_line_MHz": 0.144}, "H5": {"Vzz_1e21_V_per_m2": 2.74, "asymmetry": 0.09, "isotope": "2H", "quadrupole_coupling_size_MHz": 0.189, "highest_NQR_line_MHz": 0.146}, "H6": {"Vzz_1e21_V_per_m2": 2.79, "asymmetry": 0.08, "isotope": "2H", "quadrupole_coupling_size_MHz": 0.193, "highest_NQR_line_MHz": 0.149}, "H7": {"Vzz_1e21_V_per_m2": 2.89, "asymmetry": 0.07, "isotope": "2H", "quadrupole_coupling_size_MHz": 0.2, "highest_NQR_line_MHz": 0.153}, "H8": {"Vzz_1e21_V_per_m2": 2.85, "asymmetry": 0.06, "isotope": "2H", "quadrupole_coupling_size_MHz": 0.197, "highest_NQR_line_MHz": 0.15}, "H9": {"Vzz_1e21_V_per_m2": 2.9, "asymmetry": 0.06, "isotope": "2H", "quadrupole_coupling_size_MHz": 0.2, "highest_NQR_line_MHz": 0.153}, "H10": {"Vzz_1e21_V_per_m2": 2.82, "asymmetry": 0.03, "isotope": "2H", "quadrupole_coupling_size_MHz": 0.195, "highest_NQR_line_MHz": 0.148}, "H11": {"Vzz_1e21_V_per_m2": 2.8, "asymmetry": 0.04, "isotope": "2H", "quadrupole_coupling_size_MHz": 0.194, "highest_NQR_line_MHz": 0.147}, "H12": {"Vzz_1e21_V_per_m2": 2.9, "asymmetry": 0.07, "isotope": "2H", "quadrupole_coupling_size_MHz": 0.201, "highest_NQR_line_MHz": 0.154}, "H13": {"Vzz_1e21_V_per_m2": 2.6, "asymmetry": 0.08, "isotope": "2H", "quadrupole_coupling_size_MHz": 0.18, "highest_NQR_line_MHz": 0.139}, "H14": {"Vzz_1e21_V_per_m2": 2.62, "asymmetry": 0.09, "isotope": "2H", "quadrupole_coupling_size_MHz": 0.181, "highest_NQR_line_MHz": 0.14}, "Ni": {"Vzz_1e21_V_per_m2": -2.63, "asymmetry": 0.47, "isotope": "61Ni", "quadrupole_coupling_size_MHz": 10.3, "highest_NQR_line_MHz": 5.33}, "C1": {"Vzz_1e21_V_per_m2": 3.59, "asymmetry": 0.07}, "C2": {"Vzz_1e21_V_per_m2": 3.0, "asymmetry": 0.22}, "C3": {"Vzz_1e21_V_per_m2": 2.81, "asymmetry": 0.84}, "C4": {"Vzz_1e21_V_per_m2": 2.79, "asymmetry": 0.85}, "C5": {"Vzz_1e21_V_per_m2": 2.92, "asymmetry": 0.08}, "C6": {"Vzz_1e21_V_per_m2": 3.12, "asymmetry": 0.09}, "C7": {"Vzz_1e21_V_per_m2": -2.71, "asymmetry": 0.7}, "C8": {"Vzz_1e21_V_per_m2": 2.61, "asymmetry": 0.17}, "C9": {"Vzz_1e21_V_per_m2": 0.79, "asymmetry": 0.32}, "C10": {"Vzz_1e21_V_per_m2": 2.89, "asymmetry": 0.13}, "C11": {"Vzz_1e21_V_per_m2": 2.66, "asymmetry": 0.13}, "C12": {"Vzz_1e21_V_per_m2": 2.64, "asymmetry": 0.49}, "C13": {"Vzz_1e21_V_per_m2": 3.04, "asymmetry": 0.14}, "C14": {"Vzz_1e21_V_per_m2": 4.73, "asymmetry": 0.13}, "O": {"Vzz_1e21_V_per_m2": 16.0, "asymmetry": 0.43, "isotope": "17O", "quadrupole_coupling_size_MHz": 9.89, "highest_NQR_line_MHz": 2.87}, "S1": {"Vzz_1e21_V_per_m2": 17.0, "asymmetry": 0.33, "isotope": "33S", "quadrupole_coupling_size_MHz": 28.6, "highest_NQR_line_MHz": 14.5}, "S2": {"Vzz_1e21_V_per_m2": 16.6, "asymmetry": 0.47, "isotope": "33S", "quadrupole_coupling_size_MHz": 27.9, "highest_NQR_line_MHz": 14.4}}}, "structure": {"cell": {"a": 6.436, "b": 9.487, "c": 11.658, "alpha": 71.29, "beta": 87.17, "gamma": 79.88}, "sites": [["N", "2i", 0.0206, 0.7727, 0.0934], ["H", "2i", 0.0545, 0.3446, 0.2538], ["H", "2i", 0.0311, 0.2321, 0.5972], ["H", "2i", 0.1422, 0.1219, 0.4335], ["H", "2i", 0.2325, 0.606, 0.9466], ["H", "2i", 0.2574, 0.2334, 0.984], ["H", "2i", 0.298, 0.7591, 0.1802], ["H", "2i", 0.278, 0.3542, 0.6747], ["H", "2i", 0.3272, 0.4824, 0.2916], ["H", "2i", 0.2534, 0.7438, 0.5764], ["H", "2i", 0.3578, 0.5976, 0.8112], ["H", "2i", 0.4212, 0.4456, 0.9467], ["H", "2i", 0.362, 0.6363, 0.4124], ["H", "2i", 0.4235, 0.1976, 0.2294], ["H", "2i", 0.4603, 0.0123, 0.3315], ["Ni", "1a", 0, 0, 0], ["C", "2i", 0.0445, 0.4651, 0.2093], ["C", "2i", 0.1233, 0.4553, 0.8692], ["C", "2i", 0.1284, 0.3011, 0.9236], ["C", "2i", 0.181, 0.695, 0.1689], ["C", "2i", 0.1969, 0.5414, 0.2296], ["C", "2i", 0.1867, 0.2399, 0.5579], ["C", "2i", 0.1921, 0.9278, 0.8019], ["C", "2i", 0.2488, 0.1779, 0.4661], ["C", "2i", 0.2934, 0.5297, 0.895], ["C", "2i", 0.3262, 0.3071, 0.6023], ["C", "2i", 0.4106, 0.7482, 0.5392], ["C", "2i", 0.4499, 0.1848, 0.416], ["C", "2i", 0.4723, 0.6882, 0.446], ["C", "2i", 0.495, 0.8766, 0.6869], ["O", "2i", 0.2713, 0.8891, 0.7066], ["S", "2i", 0.0736, 0.0473, 0.1866], ["S", "2i", 0.343, 0.9502, 0.9074]], "relaxed_in": "r²SCAN+rVV10", "starting_structure": "a measured one from the Crystallography Open Database"}, "ground_state": {"method": "r²SCAN+rVV10", "program": "our DFT code", "energy_above_hull_meV_per_atom": 183, "magnetic_order": "ferromagnetic", "kind_of_order_is_decided_in_this_method": false}, "notes_on_the_results": {"notes": ["By Löwdin's projections, N's p orbital along the axis of Vzz holds 1.55 electrons, and the two across it 1.19 each on average. These counts move charge from anions to cations, so they compare only between sites with like neighbours, and to about 0.03 electron. In our tests such counts followed large changes of a gradient, but not always those of about 10%.", "Where the asymmetry is near 1, Vzz's sign and axis say little.", "The remaining notes are on the crystal's structure and ground state.", "Its volume ends 7% smaller than in the measured structure from which it began. The calculation leaves out thermal and zero-point expansion.", "The magnetic order is undecided, since the lowest states are too close to rank with confidence."]}, "run_times": {"this_property": ["Our DFT code, r²SCAN+rVV10 single point with electric field gradients (65 atoms, 72 k-points, spin-polarised): 61 s on 16 vCPUs (AMD EPYC).", "Our DFT code, r²SCAN+rVV10 single point (65 atoms, 72 k-points, spin-polarised): 2.8 min on 16 vCPUs (Intel Xeon).", "Together these used 61 vCPU-minutes."]}}